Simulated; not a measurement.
{"formula": "Ni4AuAl3", "space_group": "P4/mmm", "property": "relaxed structure and formation energy", "method": {"name": "r²SCAN", "program": "dft", "known_error": "On alloys and other crystals with few anions or none in our tests, it missed measured formation enthalpies by 0.05 eV per atom and volumes by 1.5% on average. Its competing phases and elements may have used any of our builds. Put on one zero, their energies agreed within 0.13 meV per atom in nine of ten, but about one magnetic run in fifty ended in another state."}, "notes": ["A learned potential took the relaxation's first steps, and DFT finished it. No distortion of lower symmetry was looked for, except any that an order of spins or orbitals brings, so the crystal may be unstable against one.", "The values with spin–orbit coupling rest on a further run, with no atom moved. All the others leave it out.", "The hull is built from a list of measured and predicted phases of these elements, in the same method. Most of those were relaxed by a learned potential and then loosely by DFT, which in a few left the potential's cell as it was.", "In our tests the cohesive energies of 22 transition metals missed by 0.4 eV per atom on average, and a compound carries its elements' errors in proportion.", "The states at the Fermi level are averaged over about 0.1 eV.", "A label such as Al1 counts that element's sites, in the structure's order.", "The formation energy is relative to ferromagnetic fcc Ni, fcc Au and fcc Al.", "Our list of phases has no other structure of this formula, so none was compared."], "values": {"formation_energy_eV_per_atom": -0.5, "energy_above_hull_meV_per_atom": 33, "cohesive_energy_eV_per_atom": 4.6, "band_gap_eV": 0.0, "states_at_fermi_level_per_eV_per_atom": 0.54, "unenhanced_sommerfeld_coefficient_mJ_per_K2_per_mol_of_atoms": 1.28, "density_g_per_cm3": 8.67, "volume_Å3_per_atom": 12.28, "magnetic_order": "none", "formation_energy_with_spin_orbit_eV_per_atom": -0.509, "band_gap_with_spin_orbit_eV": 0.0, "states_at_fermi_level_with_spin_orbit_per_eV_per_atom": 0.55, "dimensions_of_bonding": 3, "is_polar": false, "nearest_neighbours_Å": {"Ni–Al": 2.44, "Ni–Au": 2.63}, "neighbours": {"Ni": "6 Al (4 at 2.44 and 2 at 2.63 Å), 2 Au at 2.63 Å and 4 Ni at 2.77 Å", "Au": "8 Ni at 2.63 Å and 4 Al at 2.77 Å [cuboctahedron]", "Al1": "8 Ni at 2.44 Å and 4 Al at 2.77 Å [distorted cuboctahedron]", "Al2": "8 Ni at 2.63 Å and 4 Au at 2.77 Å [cuboctahedron]", "Al3": "8 Ni at 2.44 Å and 4 Al at 2.77 Å [distorted cuboctahedron]"}, "shortest_distances_of_other_pairs_Å": {"Au–Au": 3.91}, "lowest_mixture_of_other_formulas": [{"formula": "Ni5Al3", "space_group": "Cmmm", "share_of_atoms": 0.5, "formation_energy_eV_per_atom": -0.559, "structure_is_from": "the Materials Project"}, {"formula": "NiAl", "space_group": "Pm-3m", "share_of_atoms": 0.375, "formation_energy_eV_per_atom": -0.676, "structure_is_from": "the Materials Project"}, {"formula": "Au", "share_of_atoms": 0.125}], "energy_above_that_mixture_meV_per_atom": 33}, "structure": {"cell": {"a": 3.911, "c": 6.421}, "sites": [["Ni", "4i", 0, 0.5, 0.273], ["Au", "1a", 0, 0, 0], ["Al", "1b", 0, 0, 0.5], ["Al", "1c", 0.5, 0.5, 0], ["Al", "1d", 0.5, 0.5, 0.5]], "relaxed_in": "r²SCAN", "before_relaxation": {"source": "a calculated one from the Alexandria database", "space_group": "P4/mmm", "cell": {"a": 3.942, "c": 6.522}, "sites": [["Ni", "4i", 0, 0.5, 0.2734], ["Au", "1a", 0, 0, 0], ["Al", "1b", 0, 0, 0.5], ["Al", "1c", 0.5, 0.5, 0], ["Al", "1d", 0.5, 0.5, 0.5]]}}, "notes_on_the_results": {"notes": ["The relaxed crystal is itself among the listed phases, one from Alexandria.", "Weak moments appear on a coarse mesh of k-points, but not on the finest."]}, "run_times": {"relaxation_and_ground_state": ["The learned potential PET-OMat, first guess at the structure, which DFT may not use (8 atoms): 9 s on 4 vCPUs (AMD EPYC).", "r²SCAN single point, 14 runs: from 7 s (8 atoms, 100 k-points, spin-polarised) to 39 s (8 atoms, 384 k-points, spin-polarised, light settings) on 4 vCPUs, summing to 4.5 min.", "r²SCAN relaxation (8 atoms, 384 k-points, spin-polarised, 6 steps): 17 s on 4 vCPUs (AMD EPYC 9R45).", "r²SCAN single point with band energies (8 atoms, 432 k-points, bands at 209 k-points): 11 s on 4 vCPUs (AMD EPYC 9R45).", "r²SCAN single point with density of states (8 atoms, 216 k-points, 1,728-point k-mesh for the density of states): 9 s on 4 vCPUs (AMD EPYC 9R45).", "r²SCAN+SOC single point with density of states (8 atoms, 216 k-points, 1,728-point k-mesh for the density of states): 39 s on 4 vCPUs (Intel Xeon 6975P-C).", "Together these used 23 vCPU-minutes."]}}